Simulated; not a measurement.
{"property": "XPS core-level shifts at a defect", "host": "hexagonal La₂O₃", "formula": "La2O3", "space_group": "P-3m1", "defect": "Cu on a site of La", "symbol": "Cu_La(-2)", "charge": -2, "series": ["Core-level shifts of the host's atoms around a guest on a site of La in hexagonal La₂O₃"], "method": "Every value is calculated by DFT, and not measured, in the plane-wave PAW program VASP 6.6.1. The cell has 120 sites, on a lattice from r²SCAN in our DFT code, with one mean-value k-point, a cutoff of 410 eV, a finer grid for the density than usual and the PAW files Cu, La and O. The start is the lowest state of this charge in an earlier search of many sites, shapes and spins, in r²SCAN and HSE06. Its relaxation is in the meta-GGA r²SCAN, as a closed shell. That state's bonds, charges and core levels are used to choose at most three atoms, within 5.5 Å of the defect. On that structure, r²SCAN, the screened hybrid HSE06 and the GGA PBEsol give each one's binding energy as the difference of two total energies (ΔSCF), without and with a whole core hole. Its electron leaves the cell, the valence electrons relax, and the atoms and the other core electrons are held. The hole has no spin, and there is no spin–orbit coupling. Such an energy holds a constant of the PAW file, so only its shift is given, from a reference in the same supercell. Our own code aligns each cell with the perfect one by its far atoms' core levels, and takes out the potential of a charged defect's images, as Kumagai and Oba's point charges (Phys. Rev. B 89, 195205) in the crystal's calculated static permittivity. Bader charges are from critic2, with the smooth valence density summed in the whole density's basins, so they can differ from all-electron ones. The warm-ups start from neutral atoms' density, which in a charged cell draws a harmless warning from VASP's mixer (BRMIX).", "definitions": "A positive shift is to a higher binding energy. It's that between two peaks of one sample, with one Fermi level, in the limit of few defects. A defect that moves the Fermi level also moves all the peaks together, which isn't counted. A charged defect's own potential is counted, with no screening by free carriers or by a nearby defect of the other sign. The initial-state part is from the Kohn–Sham core level in the ground state, and the screening part is the rest, which is negative where the electrons screen the hole better than at the reference. The final state is the one that an SCF with a closed shell reached, and there are no satellites, widths or intensities. Few atoms lie beside a dilute defect, so a shift doesn't show that its peak could be seen. A small v is a vacancy.", "lab_check": "This method missed its lab check, whose mark was a mean miss of 25%. On 36 shifts of a host's atom with one or two known bonds changed, r²SCAN's mean miss was 0.63 eV, or 56% of the measured shifts' mean size (59% in HSE06 and 52% in PBEsol). Of the 34 that were measured at 0.3 eV or more, it gave 33 the right sign and 1 almost no shift, but it gave the smaller shift of Si–H in silicon the wrong sign. All are lines of O, C, Si, Ge or As, so no metal's line was checked, and none was measured at a lone defect in a bulk crystal. They are of the same bond at a surface, at an interface or in a film, where its strain, screening and charge differ. Our shift was too large in 13 of the 14 where our defect was charged (mostly O–H), and too small in 15 of the 22 where it was neutral. On 6 shifts between two forms of a guest, mostly in heavily doped or implanted samples, r²SCAN's mean miss was 2.55 eV (89%), with every sign right. Most of that miss is from two shifts in SiO₂ between forms of opposite charge, which it made about 2.5 times too large.", "known_error": "In our tests in r²SCAN, a cell about twice as large moved 35 shifts at 16 charged defects by a mean 0.02 eV (1.5% of their mean size) and at most 0.08, and 12 shifts at 6 neutral ones by a mean 0.04 eV (6%) and at most 0.15, at a deep defect in silicon. A cutoff of 600 eV with harder PAW files for the light elements moved 20 shifts by a mean 0.01 eV (0.7%). Like atoms' core levels in the perfect cells differ by up to 0.04 eV, and mostly by under 0.01, so a shift of under 0.1 eV means little. Searching 47 defects again, with three times the random moves, found a state that was over 0.1 eV lower at 5 of their 154 stable charges (3%), all in oxides.", "notes": ["Cu's own line isn't given, as this defect is the reference for Cu's other forms in this crystal."], "lines": [{"line": "O 1s", "atom": "O3", "which": "the O whose bonds the defect changes most, or one of several such, which is on or near a site of its own, 1.8 Å from the nearest part of the defect", "neighbours_in_r²SCAN": "1 Cu at 1.85 Å and 3 La at 2.39 to 2.46 Å", "Bader_charge_in_r²SCAN_e": -1.31, "against": "the line of O on the same kind of site in the perfect crystal", "shift_eV": {"r²SCAN": 0.22, "HSE06": 0.17, "PBEsol": 0.23}, "shift_from_the_mean_line_of_all_its_sites_eV": {"r²SCAN": 0.35, "HSE06": 0.31, "PBEsol": 0.36}, "agreement_between_methods": "The three methods agree on the sign. They span 0.06 eV, or 29% of their mean size.", "parts_in_r²SCAN_eV": {"initial_state": 0.22, "screening": 0.0}, "alignment_and_images_included_in_r²SCAN_eV": -0.33, "reference_sites_in_r²SCAN": [{"share": 0.33, "neighbours": "6 La at 2.73 Å", "Bader_charge_e": -1.44, "shift_from_the_mean_eV": -0.27}, {"is_this_atom's": true, "share": 0.67, "neighbours": "4 La at 2.37 to 2.45 Å", "Bader_charge_e": -1.37, "shift_from_the_mean_eV": 0.13}]}, {"line": "O 1s", "atom": "O4", "which": "of the O at and around the defect, the one with the largest initial-state shift, which is on or near a site of its own, 2.5 Å from the nearest part of the defect", "neighbours_in_r²SCAN": "3 La at 2.30 to 2.33 Å", "Bader_charge_in_r²SCAN_e": -1.34, "against": "the line of O on the same kind of site in the perfect crystal", "shift_eV": {"r²SCAN": -0.61, "HSE06": -0.66, "PBEsol": -0.62}, "shift_from_the_mean_line_of_all_its_sites_eV": {"r²SCAN": -0.48, "HSE06": -0.53, "PBEsol": -0.49}, "agreement_between_methods": "The three methods agree on the sign. They span 0.05 eV, or 8% of their mean size.", "parts_in_r²SCAN_eV": {"initial_state": -0.52, "screening": -0.09}, "alignment_and_images_included_in_r²SCAN_eV": -0.32, "reference_sites_in_r²SCAN": [{"share": 0.33, "neighbours": "6 La at 2.73 Å", "Bader_charge_e": -1.44, "shift_from_the_mean_eV": -0.27}, {"is_this_atom's": true, "share": 0.67, "neighbours": "4 La at 2.37 to 2.45 Å", "Bader_charge_e": -1.37, "shift_from_the_mean_eV": 0.13}]}], "structure_in_r²SCAN": {"shape": "One Cu lies between the sites, with 2 O at 1.85 Å and 2 La at 3.20 to 3.22 Å. A 7-fold site of La is empty, 1.07 Å from the Cu. Of the host's other atoms, these have drawn together: O–La from 3.68 to 2.59 Å.", "largest_force_eV_per_Å": 0.03, "triplet_above_the_closed_shell_at_this_structure_and_k_point_eV": 3.44, "nearest_and_most_shifted_atoms": {"columns": "atom, x, y and z (Å from the defect's middle), Bader charge (e), and initial-state shift (eV; La 3d and O 1s) from its own site in the perfect crystal, or for one of the defect's own atoms from its reference", "rows": ["Cu1 0.394 -0.221 -0.288 +0.56 –", "O2 -0.387 -1.888 -0.410 -1.31 +0.20", "O3 1.450 1.290 -0.403 -1.31 +0.22", "O4 -2.433 1.419 -0.487 -1.34 -0.52", "O5 1.807 -1.048 1.919 -1.42 -0.36", "O6 -0.415 0.256 -3.161 -1.37 -0.44", "O7 -2.614 -1.066 1.900 -1.42 -0.47", "O8 -0.396 2.855 1.881 -1.42 -0.49", "La9 3.517 0.191 0.293 +2.08 -0.13", "La10 1.587 -3.160 0.284 +2.08 -0.15", "La11 1.613 1.368 -2.856 +2.06 -0.12", "La12 -0.379 -2.062 -2.865 +2.06 -0.10", "O13 -0.400 0.286 3.868 -1.37 -0.17", "La14 -0.397 -1.983 3.202 +2.10 -0.05", "O15 3.541 0.225 -2.137 -1.37 -0.13", "O16 3.586 -2.075 -0.378 -1.37 -0.17", "La17 3.520 -2.049 3.307 +2.08 -0.44", "La18 -4.316 -2.050 3.302 +2.08 -0.44", "La19 -0.388 4.801 3.321 +2.08 -0.44"]}, "primitive_cell_Å": ["3.9352 0.0000 0.0000", "-1.9676 3.4080 0.0000", "0.0000 0.0000 6.1270"], "supercell_matrix": [[2, 4, 0], [2, -2, 0], [-1, -2, -2]], "nearest_image_Å": 13.6}, "run_times": ["r²SCAN relaxation in VASP, with core levels and a triplet's single point (120 atoms): 4,086 s on 16 vCPUs (AMD EPYC).", "r²SCAN relaxation of the perfect cell in VASP, with core levels (120 atoms): 924 s on 16 vCPUs (AMD EPYC).", "r²SCAN single point in VASP, for Bader charges, with no result: 3,294 s on 16 vCPUs (AMD EPYC).", "r²SCAN single point in VASP, and its Bader charges in critic2 (120 atoms): 334 s on 32 vCPUs (AMD EPYC).", "r²SCAN single point in VASP, and its Bader charges in critic2 (120 atoms): 1,315 s on 16 vCPUs (AMD EPYC).", "r²SCAN single points without a core hole and with each, in VASP, from a semilocal warm-up, 2 runs (120 atoms): 1,996 to 2,287 s each on 16 vCPUs (AMD EPYC).", "HSE06 single point without a core hole, in VASP, from a semilocal warm-up, 2 runs (120 atoms): 1,828 to 1,922 s each on 16 vCPUs (AMD EPYC, Intel Xeon).", "HSE06 single point with a core hole, in VASP, from a semilocal warm-up, 4 runs (120 atoms): 1,356 to 2,039 s each on 16 vCPUs (AMD EPYC, Intel Xeon).", "PBEsol single points without a core hole and with each, in VASP, from a semilocal warm-up, 2 runs (120 atoms): 833 to 1,022 s each on 16 vCPUs (AMD EPYC).", "PBEsol single point without a core hole, in VASP, from a semilocal warm-up (120 atoms): 240 s on 16 vCPUs (AMD EPYC)."]}